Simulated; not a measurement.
{"formula": "NaCe3GeS7", "space_group": "P6_3", "property": "band gap", "method": {"name": "HSE06, without phonons or spin–orbit coupling", "program": "dft", "known_error": "We have no test on such magnets, and in our tests on 44 magnetic insulators of 3d metals HSE06 missed the measured gap by 0.7 eV on average."}, "notes": ["The least direct gap is taken within one spin.", "The remaining notes are on the crystal's structure and ground state.", "r²SCAN leaves the 4f electron of trivalent Ce at the Fermi level, which can make an insulator a metal. A partly filled 4f shell has several states in r²SCAN, and a calculation can end in one that is up to 0.1 eV per atom above the lowest.", "r²SCAN can choose the wrong magnetic order, or give one to a crystal that really has none."], "caution": "The crystal's structure or ground state is in some doubt; see the notes after the results.", "values": {"band_gap_eV": 2.89, "gap_type": "indirect", "valence_top_at": "Γ", "conduction_bottom_at": "K", "least_direct_gap_eV": 3.14, "least_direct_gap_at": "M"}, "structure": {"cell": {"a": 10.347, "c": 5.877}, "sites": [["Na", "2a", 0, 0, 0], ["Ce", "6c", 0.1278, 0.3603, 0.2699], ["Ge", "2b", "1/3", "2/3", 0.8541], ["S", "2b", "1/3", "2/3", 0.4815], ["S", "6c", 0.0907, 0.2562, 0.748], ["S", "6c", 0.1081, 0.587, 0.0053]], "relaxed_in": "r²SCAN", "starting_structure": "a calculated one from the Materials Project"}, "ground_state": {"method": "r²SCAN", "program": "dft", "energy_above_hull_meV_per_atom": 2, "band_gap_eV": 0.88, "magnetic_order": "ferromagnetic", "kind_of_order_is_decided_in_this_method": false}, "notes_on_the_results": {"notes": ["Both edges belong to the majority spin.", "The remaining notes are on the crystal's structure and ground state.", "The magnetic order is undecided, since the lowest states are too close to rank with confidence."]}, "run_times": {"this_property": ["HSE06 single point with band energies (24 atoms, 16 k-points, bands at 3 k-points, spin-polarised): 85 min on 16 vCPUs (AMD EPYC)."]}}